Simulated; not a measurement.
{"formula": "Ag2BeGeSe4", "space_group": "I-4", "property": "electronic permittivity and Born charges", "method": {"name": "HSE06 perturbation theory, with the ions held, on the structure from r²SCAN", "program": "dft", "known_error": "In our tests of HSE06 on 19 crystals without moments, the electronic permittivity was typically 2% from the measured one, and at worst 35% too low."}, "notes": ["The indices and the reflectance, at normal incidence, hold well below the gap and above the vibrations, and the polarisability is by Clausius and Mossotti's relation. A single permittivity is a mean over directions, and the single index and the reflectance follow from the mean electronic permittivity. The principal indices are listed lowest first, and the birefringence is their spread.", "Tensors have x along a and y in the plane of a and b, and a Born tensor is that of the atom at its site's listed position, with a row for each direction of the field. An element's sites are numbered in the structure's order.", "The structure's stability wasn't tested in HSE06.", "The remaining notes are on the crystal's structure and ground state.", "r²SCAN puts Cu's and Ag's filled d levels too high, so such a compound's gap is typically 0.6 to 1.1 eV too narrow, and can close."], "caution": "Some of these results are doubtful; see the notes after them.", "structure": {"cell": {"a": 5.936, "c": 10.445}, "sites": [["Ag", "2a", 0, 0, 0], ["Ag", "2c", 0, 0.5, 0.25], ["Be", "2b", 0, 0, 0.5], ["Ge", "2d", 0, 0.5, 0.75], ["Se", "8g", 0.2023, 0.2414, 0.6182]], "relaxed_in": "r²SCAN", "starting_structure": "a calculated one from the Alexandria database"}, "values": {"electronic_permittivity": 7.18, "refractive_index": 2.68, "principal_refractive_indices": [2.655, 2.693, 2.693], "birefringence": 0.038, "reflectance_below_the_gap": 0.208, "electronic_polarisability_Å3_per_formula_unit": 29.6, "electronic_permittivity_tensor": [[7.25, 0, 0], [0, 7.25, 0], [0, 0, 7.05]], "born_charges_e": [{"site": "Ag1", "mean": 1.13, "tensor": [[1.23, -0.04, 0], [0.04, 1.23, 0], [0, 0, 0.94]]}, {"site": "Ag2", "mean": 1.21, "tensor": [[1.35, 0.08, 0], [-0.08, 1.35, 0], [0, 0, 0.92]]}, {"site": "Be", "mean": 1.78, "tensor": [[1.78, -0.52, 0], [0.52, 1.78, 0], [0, 0, 1.78]]}, {"site": "Ge", "mean": 2.76, "tensor": [[2.69, -0.04, 0], [0.04, 2.69, 0], [0, 0, 2.91]]}, {"site": "Se", "mean": -1.72, "tensor": [[-1.62, 0.15, -0.11], [-0.11, -1.9, -0.57], [-0.19, -0.43, -1.64]]}]}, "ground_state": {"method": "r²SCAN", "program": "dft", "energy_above_hull_meV_per_atom": 8, "magnetic_order": "none"}, "notes_on_the_results": {"notes": ["Where the gap without exact exchange is narrow or closed, as it is here, HSE06's electronic permittivity can be far off."]}, "run_times": {"this_property": ["HSE06 single point (8 atoms, 4×4×4 k-mesh): 66 s on 16 vCPUs (Intel Xeon).", "HSE06 DFPT permittivity and Born charges with their ground state (8 atoms, 4×4×4 k-mesh, 4×4×4 k-mesh for the field's response in a reduced basis, 2×2×2 k-mesh for the exact exchange in that response): 7.6 min on 32 vCPUs (AMD EPYC).", "Together these used 4.3 vCPU-hours."]}}